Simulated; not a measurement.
{"material": "amorphous Si₆₈Mg₂₂B₁₀ oxynitride with 25% N", "nominal_atomic_percent": {"B": 3.94, "Mg": 8.67, "N": 15.15, "O": 45.45, "Si": 26.8}, "how_its_cells_were_made": "The learned potential PET-MAD-S 1.6 cooled 6 melts of about 102 atoms (starting temperature 4000 to 4300 K) at 110 to 120 K/ps, with its pressure corrected to DFT's, to 45% of their starting temperature, and then to 300 K in a few ps. VASP, in r²SCAN+rVV10 without spin, then relaxed each glass's atoms and volume at 0 K. Springs kept the hot anions from pairing. So fast a quench leaves more disorder than a real glass has, and the composition may really crystallise or unmix.", "cell": "Number 1 of 6. One cell's values scatter about the glass's.", "atoms_in_the_cell": {"B": 4, "Mg": 9, "N": 16, "O": 47, "Si": 28}, "structure": {"method": "A learned potential's quench, last relaxed in r²SCAN+rVV10 by our DFT code.", "cubic_cell_side_angstrom": 10.953, "positions_angstrom": {"B": [[8.12, 2.51, 4.13], [6.67, 10.86, 7.19], [5.6, 8.06, 1.99], [1.34, 1.18, 5.03]], "Mg": [[8.44, 7.75, 1.3], [4.7, 0.61, 9.01], [2.32, 3.98, 6.26], [7.61, 2.25, 7.12], [5.24, 5.1, 2.12], [9.15, 9.56, 10.31], [6.02, 3.44, 10.79], [4.21, 10.57, 3.35], [10.44, 4.31, 4.61]], "N": [[1.52, 7.84, 1.93], [0.74, 0.37, 8.45], [6.59, 0.79, 8.3], [2.97, 4.0, 4.27], [6.56, 8.76, 1.2], [7.72, 2.63, 10.01], [3.21, 6.88, 3.98], [3.03, 4.64, 10.32], [5.78, 10.02, 4.45], [10.82, 8.55, 3.75], [10.52, 6.65, 7.84], [0.75, 5.65, 3.65], [6.38, 4.63, 7.02], [7.24, 1.4, 3.54], [2.57, 9.57, 3.87], [5.91, 6.87, 2.67]], "O": [[2.8, 2.86, 1.69], [10.43, 2.41, 9.84], [5.89, 3.17, 1.83], [7.32, 0.47, 6.1], [5.44, 0.4, 1.67], [5.43, 5.34, 0.17], [9.51, 1.92, 7.4], [1.56, 7.08, 6.07], [9.29, 2.98, 3.75], [6.42, 7.59, 5.42], [4.59, 10.02, 10.46], [3.11, 5.35, 1.95], [10.17, 9.08, 0.9], [3.84, 3.91, 7.73], [6.1, 9.62, 7.14], [9.01, 5.04, 6.07], [3.66, 7.46, 10.61], [0.14, 6.32, 10.38], [8.32, 7.62, 3.56], [0.81, 4.41, 1.02], [10.05, 6.48, 1.82], [8.79, 7.62, 10.09], [1.65, 1.87, 6.21], [0.72, 10.58, 2.27], [9.11, 0.27, 9.34], [0.66, 9.16, 6.97], [2.02, 9.68, 0.23], [4.28, 8.66, 2.1], [4.76, 6.11, 8.71], [0.39, 4.38, 6.52], [7.17, 10.86, 10.76], [4.53, 2.43, 9.85], [8.6, 10.06, 4.39], [3.82, 5.85, 6.31], [10.88, 8.83, 9.35], [1.87, 1.61, 3.86], [2.55, 9.13, 8.84], [7.13, 5.34, 4.34], [0.55, 0.08, 4.97], [7.51, 3.04, 5.31], [2.02, 2.61, 8.71], [9.29, 4.5, 0.25], [4.03, 8.46, 6.1], [4.4, 1.71, 3.46], [3.39, 0.55, 7.68], [9.62, 7.93, 5.87], [9.36, 4.44, 8.62]], "Si": [[0.78, 9.3, 1.25], [5.54, 8.94, 5.73], [0.13, 7.69, 6.59], [6.87, 6.91, 4.0], [5.92, 10.17, 0.6], [7.2, 10.91, 4.52], [3.14, 7.19, 5.65], [3.01, 2.63, 3.32], [9.18, 3.47, 9.93], [3.37, 3.36, 9.22], [2.43, 5.42, 3.54], [9.29, 8.62, 4.44], [2.41, 4.26, 0.93], [10.12, 5.05, 7.34], [4.89, 5.18, 7.38], [7.43, 4.63, 5.76], [5.86, 1.76, 2.6], [0.31, 7.08, 2.88], [0.96, 9.97, 3.77], [2.01, 1.28, 7.75], [10.25, 1.29, 8.65], [7.61, 1.0, 9.61], [10.56, 5.41, 0.65], [3.22, 8.99, 10.32], [10.22, 7.28, 9.4], [4.24, 5.96, 10.23], [2.91, 8.21, 2.94], [1.04, 9.64, 8.44]]}}, "density": {"method": "The volume that VASP's r²SCAN+rVV10 gave after the learned potential's quench.", "known_error": "It was 4% from the measured density (root mean square) in 45 oxide glasses and dense films.", "g_per_cm3": 2.56}, "thermal_conductivity": {"method": "Calculated by the harmonic theory of Allen and Feldman, in r²SCAN+rVV10 without spin, by our plane-wave PAW DFT code. That relaxed the cell's atoms again at its volume, to 0.003 eV/Å, and found its force constants by perturbation theory, at 500 eV and Γ. They were interpolated to 4×4×4 wavevectors, with the long-ranged forces of the Born charges. A mode's diffusivity sums its couplings to the others by the heat flux, and we gave that sum's delta function a Gaussian's standard deviation of 1.5 meV, which is four spacings of the lower half of the modes. The modes have Bose–Einstein statistics, and the structure is frozen at every temperature. Anharmonicity, the long free paths of sound waves, any electrons' heat and a film's interfaces are left out.", "known_error": "It usually reads low, and it failed its check on films. For about 55 bulk oxide glasses at room temperature, it gave a median 0.8 of the measured value, and 0.65 to 1.1 for eight in ten. About a quarter of those were measured as diffusivities, which we multiplied by our own heat capacities. For 19 oxide and nitride films the median was 0.8 too, but that range was 0.5 to 1.6, and it predicted the changes between one laboratory's films no better than assuming none. In–Zn and In–Ga–Zn oxides read 0.45 to 0.75, and no oxide of Hf or Zr could be checked. Other temperatures are nearly unchecked, and the cold values can be much lower still, as Si₃N₄'s was at 100 K.", "at_300_k_w_per_m_k": 0.996, "along_x_y_and_z_at_300_k_w_per_m_k": [0.947, 1.09, 0.948], "by_temperature_w_per_m_k": {"100 K": 0.444, "150 K": 0.653, "200 K": 0.804, "250 K": 0.914, "300 K": 0.996, "400 K": 1.11, "500 K": 1.18, "600 K": 1.22}}, "dielectric_response": {"method": "Perturbation theory in r²SCAN+rVV10 by our DFT code, on a shifted 2×2×2 mesh, with the ions' part from the harmonic modes at Γ. One soft mode can dominate that part in a cell.", "known_error": "These weren't themselves checked against measurements. In 356 oxide cells both constants were a median 2% above those of a method in VASP, whose static constant erred by about 25% against measured oxides. That one was 1.6 to 1.8 times too high for five of nine films with much La or Zr, and only 0.4 to 0.6 of the four highest measured constants, those of Nb₂O₅, SrTa₂O₆, LaLuO₃ and a bismuth borate.", "electronic_dielectric_constant": 2.67, "static_dielectric_constant": 5.94, "mean_born_charges_e": {"B": 2.09, "Mg": 2.04, "N": -2.03, "O": -1.75, "Si": 3.14}}, "run_times": ["r²SCAN+rVV10 relaxation, perturbation theory with a field and Allen–Feldman sums in our DFT code (104 atoms): 497 s on 16 vCPUs (AMD EPYC)."]}